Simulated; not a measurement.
{"formula": "YPSe3S", "space_group": "P-1", "property": "point defect", "of": {"defect": "Se vacancy", "site": ["Se", "2i", 0.1225, 0.533, 0.7679]}, "method": {"name": "HSE06 supercell at one k-point, with the atoms held where r²SCAN+rVV10 left them after a search in PBEsol, and corrected for its size", "program": "VASP 6.6.1, with our DFT code for the band gap and the permittivities, and pydefect 0.10.1 for the correction", "known_error": "Seven anion vacancies' levels were 0.5 eV from measured ones on average."}, "notes": ["The remaining notes are on the crystal's structure and ground state.", "The gap in r²SCAN+rVV10 is typically 20 to 30% too narrow, by our tests."], "caution": "Some of these results are doubtful; see the notes after them.", "values": {"host_band_gap_eV": 2.15, "stable_charges": [2, 1, 0], "further_charges_may_be_stable": true, "transition_levels": [{"charges": "+2/+1", "above_valence_band_eV": 0.13, "below_conduction_band_eV": 2.02}, {"charges": "+1/0", "above_valence_band_eV": 0.54, "below_conduction_band_eV": 1.61}]}, "structure": {"cell": {"a": 6.664, "b": 6.819, "c": 7.162, "alpha": 84.92, "beta": 88.39, "gamma": 80.21}, "sites": [["Y", "2i", 0.2122, 0.1963, 0.0662], ["P", "2i", 0.3076, 0.7704, 0.7986], ["Se", "2i", 0.0753, 0.0421, 0.7341], ["Se", "2i", 0.1225, 0.533, 0.7679], ["Se", "2i", 0.4276, 0.2614, 0.3846], ["S", "2i", 0.3949, 0.7772, 0.0727]], "relaxed_in": "r²SCAN+rVV10", "starting_structure": "a calculated one from the Open Quantum Materials Database"}, "ground_state": {"method": "r²SCAN+rVV10", "program": "our DFT code", "energy_above_hull_meV_per_atom": 15, "magnetic_order": "none"}, "notes_on_the_results": {"notes": ["Charges from +2 to 0 were calculated, in a supercell of 48 atoms whose images lie 11.0 Å apart. There, at one mean-value k-point, away from Γ, VASP relaxed seven defect structures with PBEsol, and then, with r²SCAN+rVV10, the best at each charge that the defect held. A relaxation stops, often at its first step in the second functional, once it is predicted to gain under 4 meV more in the first or 8 meV in the second, and that gain is counted. One that runs out of steps may have up to 50 meV left. The size correction (after Kumagai and Oba) uses a static permittivity of 5.5 to 10.8 by axis. Of three sites it is on the one that is lowest at a charge of +2, by 0.01 and 0.33 eV in PBEsol. Its other charges were started only there, and on another site its levels may differ.", "VASP then ran HSE06 on three of the defect's structures and on the perfect cell, with the atoms held. Those are the states that were stable in r²SCAN or might become so, and the hybrid hasn't tested any other charge. The valence-band top is the perfect cell's highest level, moved by r²SCAN's step from its k-point to the true top, and the gap of 2.1 eV is HSE06's by our DFT code.", "As the Fermi level rises through the gap, the defect's charge goes from +2 to +1, then 0. (+2/+1) lies 0.13 eV above the valence-band top and 2.02 eV below the conduction-band bottom. (+1/0) lies 0.54 eV above the valence-band top and 1.61 eV below the conduction-band bottom. No negative state was found to be stable in the gap.", "Counting from the valence-band top, the study from r²SCAN+rVV10's energies, in the same gap, has (+2/+1) at 0.11 eV; (+1/0) at 0.55 eV.", "At a charge of +2, its nearest P (at first 2.22 Å away) moves about 0.45 Å outwards. At a charge of +1, with one unpaired electron and 86% of the atoms' spin on one P, two Se and one S, its nearest P (at first 2.22 Å away) moves about 0.05 Å outwards. At a charge of 0, its nearest P (at first 2.22 Å away) moves about 0.2 Å inwards.", "No run was made at a negative charge, since the search stops where PBEsol shows no level of the defect's own for more electrons, so such a state isn't ruled out. That near the valence-band top, and at so high a charge, (+2/+1) may not lie in the gap at all, given the error of the correction for the cell's size.", "In the study in r²SCAN, the last hole at a charge of +2 is bound hardly more deeply, if at all, than one that traps itself in the perfect crystal, which gains 0.25 eV with its self-interaction avoided. So it may belong or pass to the host, and that charge may not be stable.", "The remaining notes are on the crystal's structure and ground state.", "Another structure of this formula, one from OQMD in space group P-1 too but with its atoms arranged differently, lies 13 meV per atom below the crystal."]}, "run_times": {"this_property": ["Our DFT code, r²SCAN single point (12 atoms, 36 k-points): 11 s on 4 vCPUs (AMD EPYC).", "Our DFT code, r²SCAN single point (12 atoms, 140 k-points): 12 s on 16 vCPUs (AMD EPYC).", "Our DFT code, r²SCAN single point with band energies, 2 runs (12 atoms, 36 k-points): 9 s (bands at 66 k-points) and 17 s (bands at 126 k-points) on 16 vCPUs (AMD EPYC).", "Our DFT code, r²SCAN single point with band energies, 3 runs (12 atoms): from 16 s (60 k-points, bands at 4 k-points) to 18 s (36 k-points, bands at 15 k-points) on 4 vCPUs (AMD EPYC), summing to 51 s.", "Our DFT code, HSE06 single point with band energies (12 atoms, 36 k-points, bands at 5 k-points): 3.5 min on 16 vCPUs (AMD EPYC).", "Our DFT code, r²SCAN DFPT Γ-point phonons, permittivity and Born charges with their ground state (12 atoms, 48 k-points, further k-points of its own for the field's response): 71 s on 16 vCPUs (Intel Xeon).", "pydefect, finite-size charge corrections, 10 runs: 2 to 4 s each on 4 vCPUs, summing to 28 s.", "Its runs, timed or not, include those on the perfect crystal, and the semilocal search for the defect's structures."]}}